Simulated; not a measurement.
{"formula": "Y2MoO6", "space_group": "C2/c", "property": "band gap", "method": {"name": "HSE06, without phonons or spin–orbit coupling, but for the values that name the coupling", "program": "dft", "known_error": "In our tests on 25 oxides of early transition metals to which it gave 2 to 4 eV, HSE06 missed the measured gap, mostly an edge of absorption, by 0.4 eV on average, and was usually too wide."}, "notes": ["Coordinates of k are in the reciprocal axes of the conventional cell."], "structure": {"cell": {"a": 16.381, "b": 11.032, "c": 5.353, "beta": 108.41}, "sites": [["Y", "4e", 0, 0.1077, 0.25], ["Y", "4e", 0, 0.6358, 0.25], ["Y", "8f", 0.1679, 0.1162, 0.8789], ["Mo", "8f", 0.1545, 0.3594, 0.4399], ["O", "8f", 0.0722, 0.2355, 0.5838], ["O", "8f", 0.08, 0.4682, 0.4872], ["O", "8f", 0.0917, 0.0187, 0.0787], ["O", "8f", 0.106, 0.2801, 0.1339], ["O", "8f", 0.2281, 0.296, 0.7408], ["O", "8f", 0.2354, 0.4482, 0.3643]], "relaxed_in": "r²SCAN", "starting_structure": "a measured one from the Crystallography Open Database"}, "values": {"band_gap_eV": 3.43, "gap_type": "indirect, but nearly direct", "valence_top_at": "Γ", "conduction_bottom_at": "zone-boundary point k = (1, 0, 0)", "least_direct_gap_eV": 3.44, "least_direct_gap_at": "zone-boundary point k = (1, 0, 0)", "band_gap_with_spin_orbit_eV": 3.43}, "ground_state": {"method": "r²SCAN", "program": "dft", "energy_above_hull_meV_per_atom": 0, "band_gap_eV": 2.39, "magnetic_order": "none"}, "notes_on_the_results": {"notes": ["Spin–orbit coupling doesn't change the gap in r²SCAN on this structure, and so is taken not to change HSE06's."]}, "run_times": {"this_property": ["HSE06 single point with band energies (36 atoms, 24 k-points, bands at 1 k-point): 6.0 min on 16 vCPUs (AMD EPYC).", "r²SCAN+SOC single point with band energies (36 atoms, 24 k-points, with a search for the band edges): 47 min on 16 vCPUs (AMD EPYC).", "Together these used 14 vCPU-hours.", "Of these, the runs added for a study of the band edges with spin–orbit coupling used 13 vCPU-hours."]}}